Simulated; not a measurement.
{"formula": "Ba2YCu5S6", "space_group": "C2/m", "property": "Seebeck coefficient against doping and temperature", "of": {"carriers": "electrons"}, "method": {"name": "Boltzmann equation at a constant relaxation time, on HSE06's bands with spin–orbit coupling, as our own script fitted them to its levels and r²SCAN's", "program": "The DFT code and BoltzTraP2 26.3.1", "known_error": "In our only tests with gaps over 1 eV in r²SCAN, on three oxides and TiCoSb, whose gaps reach 2.2 eV, it fell short of all 14 measured coefficients, typically by a third. Our checks add no k-points between the lines that a note describes, so a value can occasionally be off by several times what they show, above all where many bands cross near an edge, as in a supercell."}, "notes": ["Each mass is that of one parabolic band with as many electrons and the same conductivity or Seebeck coefficient.", "While one sign of carrier conducts, the coefficient depends on how the relaxation time changes with energy, and not on its length. The second set of values has scattering in proportion to the density of states, which in doped crystals missed measurements by more, nearly always falling short, and sometimes had the wrong sign.", "Doping only moves the Fermi level in the static crystal's bands, which is crude at 10²¹ per cm³. Phonon drag and polarons are left out, and whether the crystal can be so doped or so heated isn't calculated.", "The remaining notes are on the crystal's structure and ground state.", "r²SCAN puts Cu's and Ag's filled d levels too high, so such a compound's gap is typically 0.6 to 1.1 eV too narrow, and can close."], "caution": "Some of these results are doubtful; see the notes after them.", "values": {"net_doping_per_cm3": [1e+18, 1e+19, 1e+20, 1e+21], "seebeck_coefficient_microvolt_per_K": {"300 K": [-509, -311, -118, -32], "600 K": [-572, -373, -177, -58], "900 K": [-614, -415, -220, -79]}, "seebeck_coefficient_with_scattering_by_density_of_states_microvolt_per_K": {"300 K": [-498, -302, -115, -2], "600 K": [-562, -363, -166, -8], "900 K": [-592, -393, -194, -22]}, "seebeck_coefficient_by_axis_microvolt_per_K": {"best conducting": {"300 K": [-509, -311, -119, -28], "600 K": [-571, -373, -177, -52], "900 K": [-612, -413, -217, -73]}, "second": {"300 K": [-511, -313, -119, -27], "600 K": [-572, -374, -177, -49], "900 K": [-612, -414, -217, -70]}, "third": {"300 K": [-475, -278, null, -94], "600 K": [-577, -381, null, -140], "900 K": [-722, -526, -351, -159]}}, "conductivity_over_relaxation_time_1e18_per_ohm_m_s": {"300 K": [0.042, 0.42, 4.1, 37], "600 K": [0.041, 0.41, 4.0, 37], "900 K": [0.04, 0.4, 3.9, 36]}, "conductivity_over_relaxation_time_by_axis_1e18_per_ohm_m_s": {"best conducting": {"300 K": [0.085, 0.85, 8.4, 72], "600 K": [0.084, 0.83, 8.3, 70], "900 K": [0.081, 0.81, 8.0, 68]}, "second": {"300 K": [0.038, 0.38, 3.8, 32], "600 K": [0.037, 0.37, 3.7, 31], "900 K": [0.036, 0.36, 3.6, 30]}, "third": {"300 K": [0.0021, 0.02, null, 7.8], "600 K": [0.0017, 0.017, null, 8.4], "900 K": [0.0022, 0.022, 0.23, 8.9]}}, "undoped_seebeck_coefficient_microvolt_per_K": {"900 K": -370}, "undoped_seebeck_coefficient_with_scattering_by_density_of_states_microvolt_per_K": {"900 K": -700}, "undoped_seebeck_coefficient_by_axis_microvolt_per_K": {"best conducting": {"900 K": -434}, "second": {"900 K": -734}, "third": {"900 K": 932}}, "undoped_conductivity_over_relaxation_time_1e18_per_ohm_m_s": {"900 K": 8.1e-05}, "undoped_conductivity_over_relaxation_time_by_axis_1e18_per_ohm_m_s": {"best conducting": {"900 K": 0.00016}, "second": {"900 K": 6e-05}, "third": {"900 K": 2.4e-05}}, "undoped_carriers_of_each_sign_per_cm3": {"900 K": 1400000000000000.0}, "fermi_level_above_the_conduction_band_bottom_eV": {"300 K": [-0.09, -0.03, 0.05, 0.4], "600 K": [-0.23, -0.11, 0.03, 0.39], "900 K": [-0.38, -0.2, 0.0, 0.37]}, "conductivity_mass_in_electron_masses": {"300 K": [0.68, 0.68, 0.68, 0.76], "600 K": [0.69, 0.69, 0.7, 0.77], "900 K": [0.71, 0.71, 0.71, 0.79]}, "seebeck_mass_in_electron_masses": {"300 K": [1.1, 1.1, 0.96, 1.1], "600 K": [0.92, 0.91, 0.85, 0.98], "900 K": [0.85, 0.84, 0.82, 0.92]}, "highest_power_factor_over_relaxation_time_1e10_W_per_m_K2_s": {"300 K": 6.3, "600 K": 13, "900 K": 23}, "doping_at_that_power_factor_per_cm3": {"300 K": 5e+19, "600 K": 1e+20, "900 K": 9e+20}, "seebeck_coefficient_at_that_power_factor_microvolt_per_K": {"300 K": -168, "600 K": -164, "900 K": -82}, "with_a_coefficient_of_at_least_100_microvolt_per_K": {"highest_power_factor_over_relaxation_time_1e10_W_per_m_K2_s": {"900 K": 22}, "doping_at_that_power_factor_per_cm3": {"900 K": 6e+20}, "seebeck_coefficient_at_that_power_factor_microvolt_per_K": {"900 K": -102}}, "gap_of_these_bands_eV": 1.83}, "structure": {"cell": {"a": 13.781, "b": 4.022, "c": 10.189, "beta": 91.82}, "sites": [["Ba", "4i", 0.2597, 0, 0.7712], ["Y", "2a", 0, 0, 0], ["Cu", "2d", 0, 0.5, 0.5], ["Cu", "4i", 0.114, 0, 0.4717], ["Cu", "4i", 0.4697, 0, 0.2486], ["S", "4i", 0.0633, 0, 0.2559], ["S", "4i", 0.3498, 0, 0.427], ["S", "4i", 0.3708, 0, 0.0586]], "relaxed_in": "r²SCAN", "starting_structure": "a guess, made by putting other elements into another crystal's structure, and relaxing or resizing it with learned potentials"}, "ground_state": {"method": "r²SCAN", "program": "dft", "energy_above_hull_meV_per_atom": 5, "magnetic_order": "none"}, "notes_on_the_results": {"notes": ["The bands are r²SCAN's, corrected by a fit to HSE06's own levels at 36 k-points. Near the edges the fit misses a point that is left out of it by about 7 meV, on average.", "The bands have a gap of 1.83 eV, against a gap of 1.09 eV in r²SCAN with spin–orbit coupling.", "Within 0.3 eV of their bottom, the conduction bands have minima at the zone-boundary point k = (1, 0, 0) (one valley). Here k is in the reciprocal axes of the conventional cell. Valleys with a barrier of under 15 meV between them count as one. Where two bands cross, the interpolation can make the crossing look like a valley.", "The sums count the calculated bands' states within 1.2 eV of the band edges, with BoltzTraP2's limit on the Fermi function's argument (fd._FD_XMAX) set to 60. For the second set, our script finds the mean squared velocity at each energy in bins of 0.005 meV, on up to eight randomly shifted k-meshes.", "BoltzTraP2 interpolated the bands from 729 k-points that symmetry leaves distinct, and misses further points near the edges by about 1 meV. The crystal's lattice planes lie up to 10.2 Å apart, so each k-point near a band edge was put on a line of 12 across the zone, at right angles to those planes. As a check, the sums were repeated with lines of half as many, and with a Fourier series that is smoother from one line to the next, each time with other random shifts. That changes the given tables of Seebeck coefficients and conductivities by 1% or less, with a coefficient's size taken as at least 86 μV/K and at most 500. The values along an axis are null wherever it conducts under 2% as well as the best, since the fit's errors of a few meV can exceed the bands' own dispersion along it.", "The undoped values hang on the gap, and the coefficient above all on the assumption that electrons and holes have the same relaxation time. At 900 K they hold only for a perfect crystal, since a real one's defects can outnumber so few carriers. At 300 and 600 K so few carriers cross the gap that they aren't given.", "The values without an axis are for grains of all orientations side by side. In so low a symmetry the axes are the conductivity's principal ones, which are found anew at each doping and temperature. It can conduct under 5% as well along the third as it does at best, so the coefficient there is of little use.", "The highest power factor is sought among the dopings of 10¹⁷ to 10²¹ per cm³ that give the coefficient the carriers' own sign, and leave the Fermi level within 0.5 eV of the gap. At 900 K its coefficient is under 100 μV/K in size, so the carriers' own conduction of heat would leave a poor thermoelectric."]}, "run_times": {"this_property": ["r²SCAN+SOC single point with band energies, 6 runs (14 atoms, 40 k-points): from 12 s (bands at 6 k-points) to 53 s (bands at 78 k-points) on 16 vCPUs, summing to 2.8 min.", "Gaussian-process model of a hybrid's correction to the bands, 3 runs: 2 to 3 s each on 4 vCPUs (AMD EPYC), summing to 8 s.", "HSE06+SOC single point with band energies, 3 runs (14 atoms, 15 k-points, light settings): from 58 s to 3.0 min (both of those: bands at 9 k-points) on 16 vCPUs, summing to 5.1 min.", "r²SCAN+SOC single point with band energies, 5 runs (14 atoms, 40 k-points, bands at 79 k-points): 32 s to 3.4 min each on 16 vCPUs (Intel Xeon), summing to 7.4 min.", "BoltzTraP2, band interpolation and Boltzmann transport, 3 runs (14 atoms, 11 bands): from 10 s (489 irreducible k-points) to 12 s (729 irreducible k-points) on 4 vCPUs (AMD EPYC), summing to 32 s.", "BoltzTraP2, band interpolation and search for valleys (14 atoms, 11 bands, 340 irreducible k-points): 3 s on 4 vCPUs (AMD EPYC).", "Together these used 4.1 vCPU-hours."]}}